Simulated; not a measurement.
{"material": "amorphous Cu₃₉Zr₃₃Si₂₈", "family": "amorphous metals", "design": {"base": "Cu", "second": "Zr", "second_percent": 33, "third": "Si", "third_percent": 28, "fourth": null, "fourth_percent": 0}, "nominal_atomic_percent": {"Cu": 39.0, "Si": 28.0, "Zr": 33.0}, "method": "One cell of this glass, which learned potentials quenched from the melt and DFT then relaxed. One cell's values scatter about the glass's. So fast a quench leaves more disorder than a real glass has, and the composition may really crystallise or unmix. VASP then calculated the cells in r²SCAN at one k-point, without spin. A cell counts as relaxed if no force is over 0.15 eV/Å. For the moduli, our DFT code relaxed the atoms of this cell further, to a tolerance of 0.01 eV/Å, in r²SCAN at one k-point, at VASP's volume and with spin treated as in VASP. No atom moved by more than 0.04 Å. Our DFT code then relaxed the atoms again under each of six strains, at ±1%. A cell gives no moduli if an atom then moves by over 0.15 Å. One k-point is coarse for a metal, so a finer mesh could move the moduli either way. The moduli are Voigt's averages, an upper bound. Neighbours are counted within the mean of their solid-angle shells, and their means are over the atoms. The mean bond length averages each kind of bond's median. The formation energy is from the elements' crystals and molecules, whose runs had their own cutoff and k-meshes, with no correction.", "check_against_measurements": {"summary": "Against measurements on amorphous metals, this method's mean error, and its root-mean-square error in a change, were: density 3% high and 9% (31 cases); Young's modulus 9% low and 17% (58 cases, and 2 with no value). Over amorphous materials of all sorts, they were 1% high and 2% for 50 bond lengths, and 1% high and 13% for 53 coordination numbers. No formation energy or thermal conductivity was compared. Magnetisations were compared almost only for alloys rich in Fe, Co and Ni. The spins start parallel, so a dilute alloy can keep a moment here and really be no ferromagnet, as Co₄₅Y₅₅ did, with 0.12 T. Moduli for which DFT relaxed the atoms under strain, as here, weren't compared with measurements. In those that were, a learned potential proposed how the atoms shift, which relaxes them less fully, and so gives stiffer values. So this record's method is probably further below measured moduli, on average, than that comparison shows.", "properties": {"density": {"bar": "missed, with an error in a change of 9%, against a bar of 5.5% and 80% for predicting no change", "least_change_taken_as_resolved": "10%"}, "Young's modulus": {"bar": "unchecked", "least_change_taken_as_resolved": "22%"}}}, "atoms_in_the_cell": {"Cu": 40, "Si": 29, "Zr": 34}, "density_g_per_cm3": 6.577, "youngs_modulus_gpa": 112.564, "mean_coordination": 11.573, "mean_bond_length_angstrom": 2.808, "formation_energy_ev_per_atom": -0.39, "bulk_modulus_gpa": 135.891, "shear_modulus_gpa": 41.325, "failures": [], "structure_from_the_learned_potential": {"cubic_cell_side_angstrom": 11.794, "positions_angstrom": {"Cu": [[1.595, 0.312, 5.513], [5.734, 4.809, 7.698], [0.518, 0.444, 3.12], [2.731, 8.819, 6.688], [11.52, 8.626, 9.777], [10.499, 9.895, 2.253], [6.699, 5.339, 2.228], [10.178, 6.748, 10.441], [0.698, 3.098, 8.96], [8.267, 3.514, 2.324], [7.527, 5.419, 11.367], [8.441, 6.093, 4.279], [11.651, 7.714, 2.544], [2.028, 1.346, 7.808], [1.653, 4.929, 4.534], [1.209, 3.086, 11.449], [10.932, 11.045, 9.607], [2.226, 6.386, 6.258], [0.971, 9.839, 3.167], [1.095, 7.369, 8.201], [10.991, 9.441, 7.41], [2.499, 11.367, 1.769], [1.828, 7.884, 4.266], [4.037, 9.973, 8.442], [1.316, 0.767, 10.127], [1.327, 2.558, 4.216], [3.671, 0.492, 9.25], [10.242, 8.57, 0.253], [3.236, 1.376, 11.729], [10.375, 0.39, 1.633], [11.141, 4.711, 11.63], [9.393, 3.579, 4.469], [3.465, 6.011, 11.221], [4.427, 5.337, 5.604], [2.089, 2.317, 1.953], [9.106, 10.934, 7.449], [9.354, 4.678, 9.806], [1.307, 5.442, 10.254], [11.319, 5.377, 8.404], [3.443, 6.28, 3.568]], "Si": [[0.766, 0.959, 0.706], [2.145, 8.157, 10.404], [0.287, 7.131, 0.186], [8.912, 3.616, 0.133], [5.042, 9.454, 1.813], [8.884, 0.694, 9.107], [5.487, 5.263, 10.036], [6.368, 10.377, 3.76], [8.275, 7.58, 11.541], [5.867, 9.096, 9.334], [10.093, 7.389, 8.151], [10.837, 1.572, 4.699], [7.692, 11.104, 5.696], [4.423, 5.817, 1.58], [9.322, 8.256, 3.569], [5.374, 1.211, 10.738], [0.911, 9.841, 5.733], [6.347, 2.404, 2.829], [11.033, 5.151, 3.831], [1.947, 4.903, 7.957], [6.337, 10.596, 11.246], [4.073, 7.599, 5.349], [3.12, 1.039, 3.717], [10.11, 3.104, 8.324], [3.734, 11.63, 6.787], [9.843, 10.871, 11.706], [5.946, 2.56, 7.165], [6.409, 6.613, 6.282], [3.197, 3.833, 0.514]], "Zr": [[6.673, 4.047, 4.906], [6.124, 7.601, 3.561], [10.679, 1.833, 10.759], [5.818, 3.484, 0.402], [7.372, 6.848, 8.901], [11.329, 0.758, 7.443], [3.548, 10.128, 4.139], [7.338, 3.035, 9.459], [3.698, 10.376, 11.16], [8.573, 9.558, 9.751], [6.336, 0.045, 8.412], [7.897, 9.687, 1.543], [2.727, 8.077, 1.512], [7.923, 0.983, 0.117], [8.333, 0.781, 3.388], [8.493, 8.375, 6.2], [3.64, 3.32, 9.568], [3.936, 7.014, 8.529], [5.665, 9.408, 6.442], [8.892, 5.115, 6.901], [5.695, 7.638, 11.693], [11.297, 7.251, 5.518], [3.326, 2.971, 6.308], [11.724, 3.72, 6.19], [5.202, 0.342, 1.753], [10.345, 10.643, 4.804], [1.315, 5.26, 1.881], [1.561, 10.346, 8.566], [10.975, 2.958, 2.14], [4.023, 3.607, 3.25], [9.443, 6.084, 1.697], [0.682, 10.107, 0.079], [8.556, 1.826, 6.444], [5.553, 0.897, 5.05]]}}, "structure_relaxed_by_dft": {"cubic_cell_side_angstrom": 11.77, "positions_angstrom": {"Cu": [[1.601, 0.287, 5.498], [5.709, 4.778, 7.719], [0.601, 0.444, 3.168], [2.736, 8.857, 6.636], [11.498, 8.568, 9.736], [10.503, 9.787, 2.232], [6.701, 5.475, 2.074], [10.165, 6.693, 10.409], [0.635, 3.101, 8.948], [8.199, 3.603, 2.352], [7.502, 5.382, 11.347], [8.561, 6.078, 4.248], [11.64, 7.599, 2.607], [2.01, 1.351, 7.794], [1.622, 4.957, 4.514], [1.236, 3.085, 11.432], [10.892, 11.016, 9.572], [2.233, 6.382, 6.251], [0.972, 9.795, 3.146], [1.148, 7.358, 8.202], [10.928, 9.431, 7.423], [2.515, 11.326, 1.746], [1.839, 7.899, 4.284], [4.046, 9.94, 8.431], [1.287, 0.778, 10.08], [1.366, 2.558, 4.278], [3.672, 0.508, 9.21], [10.219, 8.524, 0.206], [3.195, 1.327, 11.678], [10.422, 0.336, 1.705], [11.123, 4.642, 11.601], [9.406, 3.632, 4.435], [3.403, 5.953, 11.209], [4.396, 5.305, 5.649], [2.106, 2.29, 1.977], [9.021, 10.915, 7.419], [9.315, 4.634, 9.805], [1.255, 5.462, 10.222], [11.265, 5.395, 8.366], [3.448, 6.295, 3.604]], "Si": [[0.81, 0.935, 0.707], [2.132, 8.156, 10.374], [0.303, 7.109, 0.168], [8.903, 3.563, 0.158], [5.026, 9.446, 1.772], [8.893, 0.752, 9.026], [5.451, 5.241, 10.05], [6.338, 10.383, 3.697], [8.235, 7.554, 11.537], [5.893, 9.084, 9.292], [10.015, 7.35, 8.121], [10.822, 1.59, 4.671], [7.71, 11.092, 5.599], [4.394, 5.827, 1.593], [9.27, 8.247, 3.557], [5.353, 1.174, 10.715], [0.864, 9.801, 5.738], [6.301, 2.429, 2.881], [11.07, 5.201, 3.765], [1.887, 4.889, 7.933], [6.293, 10.54, 11.243], [4.105, 7.582, 5.384], [3.126, 1.055, 3.728], [10.051, 3.05, 8.343], [3.746, 11.607, 6.811], [9.861, 10.824, 11.737], [6.003, 2.588, 7.091], [6.334, 6.647, 6.346], [3.26, 3.749, 0.564]], "Zr": [[6.663, 4.103, 4.866], [6.141, 7.606, 3.59], [10.629, 1.749, 10.793], [5.866, 3.422, 0.418], [7.358, 6.825, 8.941], [11.285, 0.751, 7.403], [3.574, 10.126, 4.116], [7.284, 2.999, 9.456], [3.666, 10.36, 11.133], [8.538, 9.581, 9.744], [6.334, 0.073, 8.377], [7.873, 9.656, 1.524], [2.706, 8.064, 1.492], [7.891, 0.908, 0.02], [8.301, 0.842, 3.33], [8.475, 8.368, 6.193], [3.596, 3.32, 9.58], [3.961, 7.032, 8.51], [5.677, 9.431, 6.386], [8.739, 5.041, 6.942], [5.645, 7.608, 11.658], [11.262, 7.227, 5.579], [3.336, 2.925, 6.299], [11.631, 3.774, 6.178], [5.201, 0.373, 1.742], [10.336, 10.639, 4.76], [1.336, 5.205, 1.811], [1.555, 10.34, 8.521], [10.998, 2.95, 2.163], [4.007, 3.644, 3.296], [9.498, 6.048, 1.627], [0.681, 10.081, 0.043], [8.546, 1.841, 6.388], [5.561, 0.888, 5.042]]}}, "run_times": ["tight r²SCAN relaxation in our DFT code, 6 runs (97 to 103 atoms): 29 to 88 s each on 16 vCPUs (AMD EPYC, Intel Xeon).", "r²SCAN relaxations in our DFT code at a strain of each sign, 21 runs (97 to 103 atoms): 57 to 144 s each on 16 vCPUs (AMD EPYC, Intel Xeon)."]}